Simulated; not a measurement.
{"formula": "Ti3Mn2Al", "space_group": "P4/mmm", "property": "orbital make-up of the electronic states", "method": {"name": "r²SCAN, with Löwdin's projections of the states", "program": "our DFT code", "known_error": "In our tests on 61 crystals, our DFT code and VASP agreed within 0.05 eV on a centre and 1 point on a share nine times in ten, but another choice of orbitals often changes a share by 10 to 60% of itself, and typically moves a centre by 0.1 eV, or by 0.3 for an early metal's d and 0.7 for a metal's p."}, "notes": ["Our DFT code projects the states on free atoms' orbitals, made orthogonal by Löwdin's method, and our own script averages over energy, so counts and shares are approximate.", "A shell's centre is the mean energy of the middle 80% of its filled states, over all its element's atoms, and its marks are the means around their 10% and 90% points. Its count includes its share of the bonds, so a formally empty shell has one too.", "Energies are from the Fermi level, and states are counted down to −12 eV, or −17 for Ti 3d and Al 3p. A shell may have gaps between its marks, so its centre is a mean and needn't be a level. Weight in a distant band can pull a mark far out, and the centre too.", "Densities of states are of both spins, and are converged to about 5%, except beside narrow peaks and in dips. Those at the Fermi level are averaged over about 0.1 eV, so beside a steep edge they take in its tail.", "The rest of the states lies in shells that aren't named, such as most elements' outer s, or in no orbital, as between the atoms. Most metals' empty p shells aren't projected on, so their neighbours' counts and shares take in part of that weight."], "structure": {"cell": {"a": 3.039, "c": 9.152}, "sites": [["Ti", "1a", 0, 0, 0], ["Ti", "2g", 0, 0, 0.308], ["Mn", "2h", 0.5, 0.5, 0.1681], ["Al", "1d", 0.5, 0.5, 0.5]], "relaxed_in": "r²SCAN", "starting_structure": "a calculated one from the Open Quantum Materials Database"}, "values": {"filled_shells": {"Ti 3d": {"electrons_per_atom": 2.9, "centre_eV": -1.77, "lower_mark_eV": -3.4, "upper_mark_eV": -0.6}, "Mn 3d": {"electrons_per_atom": 6.0, "centre_eV": -1.38, "lower_mark_eV": -2.7, "upper_mark_eV": -0.5}, "Al 3p": {"electrons_per_atom": 2.5, "centre_eV": -2.82, "lower_mark_eV": -6.1, "upper_mark_eV": -0.7}}, "states_at_the_fermi_level_per_eV_per_atom": 0.43, "mean_states_per_eV_per_atom_in_ranges_from_the_fermi_level": {"−1.5 to 0 eV": 1.44, "−0.3 to 0 eV": 0.5, "0 to 0.3 eV": 0.51, "0 to 1.5 eV": 0.67}, "shares_at_the_fermi_level_percent": {"Ti 3d": 48, "Mn 3d": 33, "Al 3p": 7, "the rest": 12}, "states_at_the_fermi_level_per_eV_per_atom_of_its_element": {"Ti 3d": 0.41, "Mn 3d": 0.42, "Al 3p": 0.18}}, "ground_state": {"method": "r²SCAN", "program": "our DFT code", "energy_above_hull_meV_per_atom": 38, "magnetic_order": "none"}, "notes_on_the_results": {"notes": ["Within 1.5 eV of the Fermi level the density of states, per eV and atom and averaged over about 0.1 eV, is highest (2.11) at −1.05 eV. It stays above half of that from −1.98 to −0.43 eV, which reaches beyond those 1.5 eV. Within 1.5 eV of the Fermi level it is lowest (0.13) at +0.40 eV."]}, "run_times": {"this_property": ["Our DFT code, r²SCAN single point with density of states (6 atoms, 576 k-points, 3,388-point k-mesh for the density of states): 28 s on 4 vCPUs (AMD EPYC)."]}}